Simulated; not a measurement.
{"formula": "RbGePo3", "space_group": "P-1", "property": "relaxed structure and formation energy", "method": {"name": "r²SCAN+rVV10", "program": "our DFT code", "known_error": "On compounds with a large volume per atom in our tests, it missed measured formation enthalpies by 0.06 eV per atom and volumes by 1.7% on average."}, "notes": ["A learned potential took the relaxation's first steps, and DFT finished it. No distortion of lower symmetry was looked for, except any that an order of spins or orbitals brings, so the crystal may be unstable against one.", "The values with spin–orbit coupling rest on a further run, with no atom moved. All the others leave it out. In our tests on six compounds, our DFT code and VASP differed by 0.01 eV per atom on average in the coupling's effect on the formation energy.", "The hull is built from a list of measured and predicted phases of these elements, in the same method. Most of those were relaxed by a learned potential and then loosely by DFT, which in a few left the potential's cell as it was.", "Without spin–orbit coupling, which lowers free atoms of Tl, Pb, Bi and Po, the cohesive energy is too high.", "The density takes Po's mass number as 209.", "A label such as Po1 counts that element's sites, in the structure's order.", "Our list of phases has no other structure of this formula, so none was compared.", "Nearly all the compounds of Po from which the hull is built are copies of like elements' compounds, so a missing competing phase is likelier than usual.", "Polonium has no stable isotope, so this crystal is radioactive.", "Its two gaps alone don't show whether spin–orbit coupling has inverted the bands.", "Without spin–orbit coupling, the gap in r²SCAN+rVV10 of a compound of Pb, Bi or Po can be far wider than the real one, as it is in PbTe and Bi₂Te₃."], "caution": "Some of these results are doubtful; see the notes after them.", "structure": {"cell": {"a": 7.531, "b": 7.831, "c": 8.232, "alpha": 106.29, "beta": 115.24, "gamma": 102.29}, "sites": [["Rb", "2i", 0.2217, 0.22, 0.3054], ["Ge", "2i", 0.144, 0.4374, 0.8772], ["Po", "2i", 0.2299, 0.6333, 0.6776], ["Po", "2i", 0.2789, 0.7184, 0.2395], ["Po", "2i", 0.2902, 0.1549, 0.8593]], "relaxed_in": "r²SCAN+rVV10", "before_relaxation": {"source": "a guess, made by putting other elements into another crystal's structure, with its cell estimated from like compounds, by learned potentials and a fit to DFT's volumes", "space_group": "P-1", "cell": {"a": 7.592, "b": 7.99, "c": 8.174, "alpha": 104.47, "beta": 114.82, "gamma": 102.07}, "sites": [["Rb", "2i", 0.2208, 0.206, 0.3174], ["Ge", "2i", 0.1496, 0.4353, 0.8799], ["Po", "2i", 0.2205, 0.6243, 0.6707], ["Po", "2i", 0.2617, 0.6972, 0.2291], ["Po", "2i", 0.2907, 0.159, 0.8665]]}}, "values": {"formation_energy_eV_per_atom": -0.346, "energy_above_hull_meV_per_atom": 48, "cohesive_energy_eV_per_atom": 2.79, "band_gap_eV": 0.37, "gap_is_direct": false, "least_direct_gap_eV": 0.54, "density_g_per_cm3": 6.7, "volume_Å3_per_atom": 38.94, "magnetic_order": "none", "formation_energy_with_spin_orbit_eV_per_atom": -0.3, "band_gap_with_spin_orbit_eV": 0.32, "least_direct_gap_with_spin_orbit_eV": 0.37, "dimensions_of_bonding": 3, "is_polar": false, "nearest_neighbours_Å": {"Ge–Po": 2.67, "Rb–Po": 3.72}, "neighbours": {"Rb": "8 Po at 3.72 to 4.05 Å, 2 Ge at 4.21 and 4.35 Å and 2 Rb at 4.40 and 4.46 Å [2 more Ge at 4.74 to 4.87 Å]", "Ge": "4 Po at 2.67 to 2.76 Å, 1 Ge at 3.64 Å and 1 Rb at 4.21 Å [2 more Po at 3.94 to 4.01 Å]", "Po1": "1 Ge at 2.72 Å, 1 Po at 3.12 Å (Ge–Po–Po 86°) and 3 Rb (1 at 3.75, 1 at 3.86 and 1 at 3.97 Å) [2 more Po at 3.54 to 3.79 Å]", "Po2": "2 Ge at 2.75 and 2.76 Å (83° apart), 2 Po at 3.68 and 4.00 Å and 3 Rb (1 at 3.82, 1 at 3.95 and 1 at 4.05 Å)", "Po3": "1 Ge at 2.67 Å, 3 Po (1 at 3.54, 1 at 3.68 and 1 at 3.79 Å) and 2 Rb at 3.72 and 3.83 Å"}, "lowest_mixture_of_other_formulas": [{"formula": "Rb2Po3", "space_group": "Pnma", "share_of_atoms": 0.5, "formation_energy_eV_per_atom": -0.775, "structure_is_by_analogy": true}, {"formula": "Po", "space_group": "P3_221", "share_of_atoms": 0.3, "formation_energy_eV_per_atom": -0.024, "lies_below_the_elements_reference": true, "structure_is_by_analogy": true}, {"formula": "Ge", "share_of_atoms": 0.2}], "energy_above_that_mixture_meV_per_atom": 48}, "notes_on_the_results": {"notes": ["With a gap as narrow as this crystal's, r²SCAN+rVV10 can put the wrong valley lowest, as it does in Ge.", "The formation energy is relative to bcc Rb, diamond Ge and simple cubic Po.", "The relaxed crystal is itself among the listed phases, one built by analogy with a form of RbGeTe₃.", "No moments survive from a start with parallel spins.", "The band gap is indirect, from a point near k = (0.29, 0.03, −0.47) to a point near k = (0.02, 0.04, 0.16). At their nearest, the two edges' k-points lie 0.30 Å⁻¹ apart. The least direct gap lies at a point near k = (−0.01, 0.03, 0.17). Here k is in the reciprocal axes of the conventional cell."]}, "run_times": {"relaxation_and_ground_state": ["The learned potential PET-MAD, first guess at the structure, which DFT may not use (10 atoms): 13 s on 4 vCPUs (AMD EPYC).", "Our DFT code, r²SCAN+rVV10 single point (10 atoms, 3×3×3 k-mesh, spin-polarised): 36 s on 16 vCPUs (Intel Xeon).", "Our DFT code, r²SCAN+rVV10 single point (10 atoms, 36 k-points): 45 s on 4 vCPUs (Intel Xeon).", "Our DFT code, r²SCAN+rVV10 relaxation, unconverged (10 atoms, 48 k-points, 30 steps): 5.4 min on 16 vCPUs (Intel Xeon).", "Our DFT code, r²SCAN+rVV10 relaxation, 2 runs (10 atoms): 38 s (120 k-points, 2 steps) and 2.9 min (60 k-points, 10 steps) on 16 vCPUs (Intel Xeon).", "Our DFT code, r²SCAN+rVV10 single point with band energies, 4 runs (10 atoms, 4×4×4 k-mesh): from 23 s (bands at 60 k-points) to 39 s (bands at 71 k-points) on 16 vCPUs (Intel Xeon), summing to 2.1 min.", "Our DFT code, r²SCAN+rVV10+SOC single point with band energies, 2 runs (10 atoms, 36 k-points): 2.5 min (bands at 16 k-points) and 30 min (with a search for the band edges over many further k-points) on 16 vCPUs (Intel Xeon).", "Together these used 12 vCPU-hours."]}}